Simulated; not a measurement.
{"material": "amorphous Co₅₇Fe₂₈B₈Zr₇", "nominal_atomic_percent": {"B": 8.0, "Co": 57.0, "Fe": 28.0, "Zr": 7.0}, "how_its_cells_were_made": "The learned potential PET-OMat-S 1.0 cooled 4 melts of about 100 atoms (starting temperature 2600 to 2900 K) at 71 to 80 K/ps, with its pressure corrected to DFT's, to 45% of their starting temperature, and then to 300 K in a few ps. VASP, in r²SCAN at one k-point, with collinear spin from a ferromagnetic start, then relaxed each glass's atoms and volume at 0 K. So fast a quench leaves more disorder than a real glass has, and the composition may really crystallise or unmix.", "cell": "Number 4 of 4. One cell's values scatter about the glass's.", "atoms_in_the_cell": {"B": 8, "Co": 58, "Fe": 28, "Zr": 7}, "structure": {"method": "A learned potential's quench, relaxed in r²SCAN by VASP.", "cubic_cell_side_angstrom": 10.539, "positions_angstrom": {"B": [[1.67, 8.08, 1.1], [10.27, 10.26, 3.73], [9.19, 9.46, 2.58], [7.38, 6.73, 2.29], [4.88, 2.53, 0.65], [5.39, 3.03, 2.29], [10.09, 8.29, 6.41], [8.22, 1.85, 1.51]], "Co": [[7.05, 0.46, 7.58], [4.29, 5.99, 10.0], [7.83, 4.13, 9.38], [5.36, 3.94, 9.82], [8.68, 5.29, 3.98], [2.5, 2.43, 4.53], [4.93, 0.74, 7.11], [5.07, 9.94, 9.03], [2.42, 4.66, 2.87], [2.03, 5.94, 8.75], [2.32, 6.19, 0.61], [0.9, 4.23, 0.98], [10.26, 8.55, 1.09], [1.84, 0.29, 3.54], [5.81, 7.7, 9.85], [8.91, 3.07, 5.11], [9.4, 2.43, 10.5], [4.03, 4.75, 7.86], [0.1, 6.5, 10.33], [3.66, 8.54, 0.34], [8.31, 10.43, 0.89], [4.9, 8.26, 4.59], [2.61, 8.71, 4.74], [7.9, 7.91, 0.73], [2.96, 4.5, 5.46], [6.28, 5.17, 2.77], [9.45, 8.64, 9.54], [1.73, 0.93, 6.33], [2.02, 6.47, 4.51], [6.17, 1.2, 1.84], [9.07, 7.46, 2.95], [2.88, 4.01, 10.12], [8.9, 0.47, 8.99], [8.52, 9.17, 7.3], [4.36, 6.11, 3.96], [6.18, 5.67, 8.28], [7.02, 9.04, 2.84], [3.7, 0.33, 5.07], [9.5, 3.07, 2.64], [0.17, 1.66, 4.43], [4.13, 0.64, 0.32], [1.33, 2.49, 2.42], [4.34, 4.67, 1.47], [0.91, 8.65, 3.09], [4.2, 2.11, 9.0], [5.97, 9.6, 0.73], [0.35, 1.69, 8.41], [8.29, 7.07, 6.18], [2.0, 10.21, 1.17], [1.4, 8.32, 9.6], [0.43, 3.04, 6.41], [0.42, 4.32, 4.28], [3.85, 9.21, 6.68], [0.59, 9.68, 5.38], [4.46, 3.79, 3.84], [10.33, 6.99, 7.93], [3.58, 1.96, 2.24], [7.3, 9.38, 9.37]], "Fe": [[6.28, 10.07, 5.3], [1.64, 2.05, 0.01], [10.3, 0.81, 1.92], [0.19, 9.79, 7.81], [10.36, 6.79, 4.99], [5.39, 7.37, 1.86], [1.2, 5.36, 6.66], [8.67, 2.48, 7.9], [3.0, 7.39, 2.53], [6.54, 5.77, 0.37], [6.89, 7.14, 4.3], [6.98, 2.06, 5.87], [6.21, 3.1, 7.84], [0.22, 0.0, 10.23], [3.68, 7.78, 8.59], [3.69, 6.64, 6.31], [7.23, 3.21, 3.39], [8.24, 6.64, 9.13], [6.66, 1.42, 9.87], [8.83, 8.94, 4.78], [6.94, 3.38, 0.91], [0.64, 6.29, 2.46], [0.13, 4.25, 9.17], [4.17, 2.67, 6.29], [5.33, 1.69, 4.16], [1.72, 8.03, 6.94], [9.34, 0.75, 6.27], [2.25, 3.13, 7.98]], "Zr": [[8.95, 4.86, 6.91], [4.31, 9.91, 2.7], [8.09, 0.79, 3.71], [2.58, 10.5, 8.76], [8.99, 5.16, 1.15], [6.14, 8.06, 7.16], [6.04, 4.82, 5.62]]}}, "density": {"method": "The volume that VASP's r²SCAN gave after the learned potential's quench.", "known_error": "Against 31 measured amorphous metals it was 3% high on average, and its root-mean-square error in a change was 9%.", "g_per_cm3": 8.1}}